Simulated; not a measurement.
{"formula": "Mg4NiGa3", "space_group": "Pmm2", "property": "relaxed structure and formation energy", "method": {"name": "r²SCAN", "program": "dft", "known_error": "On alloys and other crystals with few anions or none in our tests, it missed measured formation enthalpies by 0.05 eV per atom and volumes by 1.5% on average. Its competing phases and elements may have used any of our builds. Put on one zero, their energies agreed within 0.13 meV per atom in nine of ten, but about one magnetic run in fifty ended in another state."}, "notes": ["A learned potential took the relaxation's first steps, and DFT finished it. No distortion of lower symmetry was looked for, except any that an order of spins or orbitals brings, so the crystal may be unstable against one.", "The hull is built from a list of measured and predicted phases of these elements, in the same method. Most of those were relaxed by a learned potential and then loosely by DFT, which in a few left the potential's cell as it was.", "In our tests the cohesive energies of 22 transition metals missed by 0.4 eV per atom on average, and a compound carries its elements' errors in proportion.", "The states at the Fermi level are averaged over about 0.1 eV.", "A label such as Mg1 counts that element's sites, in the structure's order.", "The formation energy is relative to hcp Mg, ferromagnetic fcc Ni and α-Ga.", "Our list of phases has no other structure of this formula, so none was compared."], "values": {"formation_energy_eV_per_atom": -0.167, "energy_above_hull_meV_per_atom": 78, "cohesive_energy_eV_per_atom": 2.67, "band_gap_eV": 0.0, "states_at_fermi_level_per_eV_per_atom": 0.31, "unenhanced_sommerfeld_coefficient_mJ_per_K2_per_mol_of_atoms": 0.74, "density_g_per_cm3": 4.28, "volume_Å3_per_atom": 17.72, "magnetic_order": "none", "dimensions_of_bonding": 3, "is_polar": true, "nearest_neighbours_Å": {"Ni–Ga": 2.41, "Ga–Ga": 2.58, "Mg–Ni": 2.66, "Mg–Ga": 2.74}, "neighbours": {"Mg1": "1 Ni at 2.69 Å, 6 Ga (4 at 2.88 and 2 at 3.09 Å) and 6 Mg (4 at 3.17 and 2 at 3.32 Å)", "Mg2": "7 Ga (1 at 2.80, 4 at 2.83 and 2 at 2.97 Å) and 6 Mg (4 at 3.29 and 2 at 3.32 Å)", "Mg3": "2 Ni at 2.66 Å, 5 Ga (4 at 2.80 and 1 at 2.87 Å) and 6 Mg (4 at 3.29 and 2 at 3.32 Å)", "Mg4": "3 Ga (2 at 2.74 and 1 at 2.81 Å), 4 Ni at 2.83 Å and 6 Mg (4 at 3.17 and 2 at 3.32 Å)", "Ni": "2 Ga at 2.41 Å (120° apart) and 7 Mg (2 at 2.66, 1 at 2.69 and 4 at 2.83 Å)", "Ga1": "2 Ni at 2.41 Å (120° apart) and 7 Mg (2 at 2.74 and 5 at 2.80 Å)", "Ga2 and Ga3": "4 Ga (2 at 2.58 and 2 at 3.32 Å) and 7 Mg at 2.81 to 3.09 Å"}, "shortest_distances_of_other_pairs_Å": {"Ni–Ni": 3.32}, "lowest_mixture_of_other_formulas": [{"formula": "Mg2Ga", "space_group": "P-62c", "share_of_atoms": 0.375, "formation_energy_eV_per_atom": -0.154, "structure_is_from": "the Materials Project"}, {"formula": "MgNiGa", "space_group": "Cmcm", "share_of_atoms": 0.375, "formation_energy_eV_per_atom": -0.383, "structure_is_from": "our own calculations"}, {"formula": "MgGa", "space_group": "Cmcm", "share_of_atoms": 0.25, "formation_energy_eV_per_atom": -0.173, "structure_is_by_analogy": true}], "energy_above_that_mixture_meV_per_atom": 78}, "structure": {"cell": {"a": 3.319, "b": 4.17, "c": 10.245}, "sites": [["Mg", "1a", 0, 0, 0], ["Mg", "1b", 0, 0.5, 0.346], ["Mg", "1c", 0.5, 0, 0.5344], ["Mg", "1d", 0.5, 0.5, 0.832], ["Ni", "1a", 0, 0, 0.7378], ["Ga", "1b", 0, 0.5, 0.6196], ["Ga", "1c", 0.5, 0, 0.254], ["Ga", "1d", 0.5, 0.5, 0.106]], "relaxed_in": "r²SCAN", "before_relaxation": {"source": "a guess, made by putting other elements into a known structure and scaling its cell", "space_group": "Pmm2", "cell": {"a": 3.287, "b": 4.351, "c": 10.364}, "sites": [["Mg", "1a", 0, 0, 0], ["Mg", "1b", 0, 0.5, 0.3333], ["Mg", "1c", 0.5, 0, 0.5199], ["Mg", "1d", 0.5, 0.5, 0.8268], ["Ni", "1a", 0, 0, 0.738], ["Ga", "1b", 0, 0.5, 0.601], ["Ga", "1c", 0.5, 0, 0.2452], ["Ga", "1d", 0.5, 0.5, 0.0979]]}}, "notes_on_the_results": {"notes": ["No lower state came from starting with parallel or opposed spins."]}, "run_times": {"relaxation_and_ground_state": ["The learned potential PET-OMat, first guess at the structure, which DFT may not use (8 atoms): 7 s on 4 vCPUs (AMD EPYC).", "r²SCAN single point, 9 runs (8 atoms): from 12 s (288 k-points, light settings) to 23 s (252 k-points, spin-polarised, light settings) on 4 vCPUs (AMD EPYC), summing to 2.4 min.", "r²SCAN single point, 5 runs (16 atoms, spin-polarised, light settings): from 9 s (144 k-points) to 14 s (126 k-points) on 16 vCPUs (AMD EPYC), summing to 59 s.", "r²SCAN relaxation, 2 runs (8 atoms): 20 s (624 k-points, 5 steps) and 25 s (288 k-points, 14 steps) on 16 vCPUs (AMD EPYC).", "r²SCAN single point with band energies (8 atoms, 324 k-points, bands at 282 k-points): 11 s on 16 vCPUs (AMD EPYC).", "Together these used 41 vCPU-minutes."]}}